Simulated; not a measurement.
{"formula": "Sr3IrO6", "space_group": "P2_1/c", "property": "magnetic ordering temperature, exchange couplings and magnons", "method": {"name": "r²SCAN linear response, with a classical Monte Carlo", "program": "The DFT code and UppASD 6.0.2", "known_error": "On insulators it came within a fifth of the measured ordering temperature for 10 of 16 in our first test, but within a quarter for only 3 of 11 in a second, where it gave 0.5 to 5 times the measured one."}, "notes": ["These values belong to the calculated collinear order, which may well not be the real one, and another order would have others.", "The spins are turned slightly, with all the electrons free to relax, and the energy is mapped on E = −Σ J e·e over pairs of unit vectors, so a positive J favours parallel spins.", "The response is on a k-mesh of 96 points, with 212 empty bands and a smearing of 0.05 eV.", "The model leaves out anisotropy, which can hold a collinear order against a small gain.", "The Curie–Weiss temperature is much rougher than an ordering temperature, and can have the wrong sign where couplings compete.", "A coupling's neighbours are the number of such pairs that an atom of its first site has, on average.", "With the same couplings, quantum spins S would have mean-field and Curie–Weiss temperatures (S + 1)/S times as large as these classical ones.", "An element's sites are numbered as they come in the structure.", "The values leave out spin–orbit coupling.", "The remaining notes are on the crystal's structure and ground state.", "With spin–orbit coupling a gap in r²SCAN is usually too narrow, so it needn't be nearer the real one than the gap without.", "The magnetic orders were compared without spin–orbit coupling, which is strong on Ir, and can change which is lowest.", "r²SCAN can choose the wrong magnetic order, or give one to a crystal that really has none."], "caution": "Some of these results are doubtful; see the notes after them.", "values": {"neel_temperature_K": null, "mean_field_temperature_K": null, "curie_weiss_temperature_K": -149, "model_keeps_the_order": false, "magnon_bandwidth_meV": null, "mean_spins_with_what_they_induce_μB": {"Ir": 2.89}, "chief_couplings": [{"pair": "Ir–Ir", "distance_Å": 5.82, "neighbours": 2, "spins": "parallel", "J_meV": -2.89}, {"pair": "Ir–Ir", "distance_Å": 5.9, "neighbours": 4, "spins": "opposed", "J_meV": -3.79}, {"pair": "Ir–Ir", "distance_Å": 5.93, "neighbours": 4, "spins": "opposed", "J_meV": -2.16}, {"pair": "Ir–Ir", "distance_Å": 6.06, "neighbours": 2, "spins": "parallel", "J_meV": -4.29}, {"pair": "Ir–Ir", "distance_Å": 8.4, "neighbours": 2, "spins": "parallel", "J_meV": -0.16}, {"pair": "Ir–Ir", "distance_Å": 8.4, "neighbours": 2, "spins": "parallel", "J_meV": -0.11}]}, "structure": {"cell": {"a": 5.816, "b": 6.056, "c": 10.134, "beta": 124.64}, "sites": [["Sr", "2a", 0, 0, 0], ["Sr", "4e", 0.2627, 0.0537, 0.7476], ["Ir", "2d", 0.5, 0, 0.5], ["O", "4e", 0.1821, 0.0419, 0.2812], ["O", "4e", 0.2757, 0.6762, 0.0451], ["O", "4e", 0.3921, 0.2355, 0.0609]], "relaxed_in": "r²SCAN", "starting_structure": "a calculated one from the Open Quantum Materials Database"}, "ground_state": {"method": "r²SCAN", "program": "dft", "energy_above_hull_meV_per_atom": 14, "magnetic_order": "antiferromagnetic"}, "notes_on_the_results": {"notes": ["In this calculation it is an insulator. The moments on O1 (0.16 μB), O2 (0.17 μB) and O3 (0.16 μB) count as induced, and not as spins.", "All of one atom's couplings add up to: Ir +9.03 meV. In such a sum each counts as positive where it favours this order. The model fades them out between 7 and 14 Å, and each sum is of the faded ones, though the chief couplings are given whole. In the model, parallel spins lie 24 meV per spin above this order, with the structure held.", "Cooled in UppASD, the model ends in a spiral or canted state, 2.7 meV per spin below this order. That gain is 37.4% of the cooled state's energy. In that state the Ir–Ir pairs at 5.90 Å that are opposed in this order have a mean cosine of −0.18, and the Ir–Ir pairs at 6.06 Å that are parallel in this order have a mean cosine of −0.94.", "In a classical Monte Carlo (UppASD) the cooled state orders at 22 K, against 56 K in mean field. Since that state isn't the collinear order that was calculated, neither of its temperatures is given as a value. Couplings from small turns may not hold so far from the calculated order, so they suggest only that turning some spins would lower it. In two directions or three the order has next to no stiffness against a slow twist, since its couplings are weak there, or cancel. The Monte Carlo's figure then rests on what little holds the order together, and on the shape of the sample that was simulated, so it isn't given as a value. Whether and where the real crystal orders would also depend on quantum fluctuations and on the anisotropy, which is left out.", "The remaining notes are on the crystal's structure and ground state.", "The crystal lies 14 meV per atom above another structure of this formula, one built by analogy with a form of Sr₃WO₆, in space group P1.", "Without a U, the gap in r²SCAN of a compound with moments on an open d shell can be several times too narrow."]}, "run_times": {"this_property": ["r²SCAN single point (20 atoms, 60 k-points, spin-polarised, light settings): 10 s on 16 vCPUs (AMD EPYC).", "r²SCAN single point with exchange couplings (20 atoms, 96 k-points, spin-polarised): 6.8 min on 16 vCPUs (AMD EPYC).", "UppASD, classical Heisenberg Monte Carlo temperature scan with the model's ground state (2 spins and 78 couplings per cell, supercells of some thousands of spins): 24 s on 16 vCPUs (Intel Xeon).", "Together these used 2.0 vCPU-hours."]}}